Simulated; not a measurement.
{"formula": "HfPt2Au", "space_group": "P4/mmm", "property": "relaxed structure and formation energy", "method": {"name": "r²SCAN", "program": "our DFT code", "known_error": "On alloys and other crystals with few anions or none in our tests, it missed measured formation enthalpies by 0.05 eV per atom and volumes by 1.5% on average. Its competing phases and elements may have used any of our builds. Put on one zero, their energies agreed within 0.13 meV per atom in nine of ten, but about one magnetic run in fifty ended in another state."}, "notes": ["A learned potential took the relaxation's first steps, and DFT finished it. No distortion of lower symmetry was looked for, except any that an order of spins or orbitals brings, so the crystal may be unstable against one.", "The values with spin–orbit coupling rest on a further run, with no atom moved. All the others leave it out. In our tests on six compounds, our DFT code and VASP differed by 0.01 eV per atom on average in the coupling's effect on the formation energy.", "The hull is built from a list of measured and predicted phases of these elements, in the same method. Most of those were relaxed by a learned potential and then loosely by DFT, which in a few left the potential's cell as it was.", "In our tests the cohesive energies of 22 transition metals missed by 0.4 eV per atom on average, and a compound carries its elements' errors in proportion.", "The states at the Fermi level are averaged over about 0.1 eV.", "The formation energy is relative to hcp Hf, fcc Pt and fcc Au.", "Our list of phases has no other structure of this formula, so none was compared."], "structure": {"cell": {"a": 3.466, "c": 5.693}, "sites": [["Hf", "1a", 0, 0, 0], ["Pt", "2h", 0.5, 0.5, 0.2481], ["Au", "1b", 0, 0, 0.5]], "relaxed_in": "r²SCAN", "before_relaxation": {"source": "a calculated one from the Alexandria database", "space_group": "P4/mmm", "cell": {"a": 3.488, "c": 5.738}, "sites": [["Hf", "1a", 0, 0, 0], ["Pt", "2h", 0.5, 0.5, 0.2456], ["Au", "1b", 0, 0, 0.5]]}}, "values": {"formation_energy_eV_per_atom": -0.881, "energy_above_hull_meV_per_atom": 64, "cohesive_energy_eV_per_atom": 6.17, "band_gap_eV": 0.0, "states_at_fermi_level_per_eV_per_atom": 0.26, "unenhanced_sommerfeld_coefficient_mJ_per_K2_per_mol_of_atoms": 0.62, "density_g_per_cm3": 18.59, "volume_Å3_per_atom": 17.1, "magnetic_order": "none", "formation_energy_with_spin_orbit_eV_per_atom": -0.862, "band_gap_with_spin_orbit_eV": 0.0, "states_at_fermi_level_with_spin_orbit_per_eV_per_atom": 0.26, "dimensions_of_bonding": 3, "is_polar": false, "nearest_neighbours_Å": {"Pt–Pt": 2.82, "Hf–Pt": 2.83, "Pt–Au": 2.84}, "neighbours": {"Hf": "8 Pt at 2.83 Å, 2 Au at 2.85 Å and 4 Hf at 3.47 Å", "Pt": "2 Pt at 2.82 and 2.87 Å, 4 Hf at 2.83 Å and 4 Au at 2.84 Å", "Au": "8 Pt at 2.84 Å and 2 Hf at 2.85 Å"}, "shortest_distances_of_other_pairs_Å": {"Au–Au": 3.47}, "lowest_mixture_of_other_formulas": [{"formula": "HfPt3", "space_group": "P6_3/mmc", "share_of_atoms": 0.6, "formation_energy_eV_per_atom": -1.15, "structure_is_from": "the Materials Project"}, {"formula": "HfAu4", "space_group": "Pnma", "share_of_atoms": 0.25, "formation_energy_eV_per_atom": -0.433, "structure_is_by_analogy": true}, {"formula": "HfPtAu", "space_group": "P4/nmm", "share_of_atoms": 0.15, "formation_energy_eV_per_atom": -0.979, "structure_is_from": "OQMD"}], "energy_above_that_mixture_meV_per_atom": 64}, "notes_on_the_results": {"notes": ["No lower state came from starting with parallel spins."]}, "run_times": {"relaxation_and_ground_state": ["The learned potential PET-MAD, first guess at the structure, which DFT may not use (4 atoms): 17 s on 4 vCPUs (Intel Xeon).", "Our DFT code, r²SCAN single point, 4 runs (4 atoms): from 5 s (432 k-points, light settings) to 10 s (432 k-points, spin-polarised, light settings) on 4 vCPUs (Intel Xeon), summing to 31 s.", "Our DFT code, r²SCAN relaxation (4 atoms, 512 k-points, 5 steps): 14 s on 4 vCPUs (Intel Xeon).", "Our DFT code, r²SCAN relaxation (4 atoms, 3,072 k-points, 5 steps): 12 s on 16 vCPUs (Intel Xeon).", "Our DFT code, r²SCAN single point with band energies (4 atoms, 640 k-points, bands at 288 k-points): 16 s on 4 vCPUs (Intel Xeon).", "Our DFT code, r²SCAN single point with density of states (4 atoms, 2,000 k-points): 22 s on 4 vCPUs (Intel Xeon).", "Our DFT code, r²SCAN+SOC single point with density of states (4 atoms, 2,000 k-points): 31 s on 16 vCPUs (Intel Xeon).", "Together these used 18 vCPU-minutes."]}}